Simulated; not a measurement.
{"formula": "Ca5Zn", "space_group": "P4/mmm", "property": "plasma frequency and Fermi velocity", "method": {"name": "r²SCAN", "program": "The DFT code and BoltzTraP2 26.3.1", "known_error": "In our tests on 28 metals, its plasma frequencies missed the measured ones by 13% in the median and were mostly too high, most of all in the magnets Fe and FeSn, at 1.7 and 2.6 times the measured."}, "notes": ["BoltzTraP2 interpolated the bands from 255 irreducible k-points. The sums over the Fermi surface are at 300 K, without spin–orbit coupling. The plasma frequency is Drude's, unscreened. All electrons are taken to have one mean free path λ, which isn't calculated. Correlations that make electrons heavier are left out."], "structure": {"cell": {"a": 3.795, "c": 15.236}, "sites": [["Ca", "1a", 0, 0, 0], ["Ca", "2g", 0, 0, 0.3857], ["Ca", "2h", 0.5, 0.5, 0.1918], ["Zn", "1d", 0.5, 0.5, 0.5]], "relaxed_in": "r²SCAN", "starting_structure": "a calculated one from the Alexandria database"}, "values": {"plasma_frequency_eV": 3.95, "rms_fermi_velocity_1e5_m_per_s": 4.37, "resistivity_times_mean_free_path_1e-16_ohm_m2": 16.1, "lowest_plasma_frequency_eV": 3.71, "highest_plasma_frequency_eV": 4.38, "resistivity_times_mean_free_path_along_best_axis_1e-16_ohm_m2": 13.7, "resistivity_times_mean_free_path_along_worst_axis_1e-16_ohm_m2": 17.6}, "ground_state": {"method": "r²SCAN", "program": "dft", "energy_above_hull_meV_per_atom": 12, "magnetic_order": "none"}, "notes_on_the_results": {"notes": ["The plasma frequency is 3.71 eV in the ab plane and 4.38 along c, with a root mean square of 3.95. On their own k-mesh, these sums have 1.14 states per eV and atom at the Fermi level.", "The resistivity times λ is 17.6 × 10⁻¹⁶ Ω m² in the ab plane and 13.7 along c, with a harmonic mean of 16.1."]}, "run_times": {"this_property": ["r²SCAN single point with band energies, 2 runs (6 atoms, 256 k-points): 14 s (bands at 45 k-points) and 15 s (bands at 98 k-points) on 4 vCPUs (AMD EPYC).", "r²SCAN single point with band energies, 3 runs (6 atoms, 256 k-points): from 7 s (bands at 255 k-points) to 11 s (bands at 320 k-points) on 16 vCPUs (AMD EPYC), summing to 28 s.", "BoltzTraP2, band interpolation and Boltzmann transport, 3 runs (6 atoms): from 4 s (7 bands, 45 irreducible k-points) to 6 s (8 bands, 98 irreducible k-points) on 4 vCPUs (Intel Xeon), summing to 15 s.", "Together these used 10 vCPU-minutes."]}}